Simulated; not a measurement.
{"formula": "LaY2Ir", "space_group": "Pnma", "property": "magnetic ground state among collinear orders", "method": {"name": "r²SCAN", "program": "dft", "known_error": "On metals with no moment on V to Ni or in an f shell in our tests, it told rightly whether a magnet has a net moment or is an antiferromagnet in 4 of 7, gave moments to 7 of 18 that have no magnetic order, and made weak magnets' moments several times too large. Its competing phases and elements may have used any of our builds. Put on one zero, their energies agreed within 0.13 meV per atom in nine of ten, but about one magnetic run in fifty ended in another state."}, "notes": ["The moments are spins alone, and a site's is that within a sphere whose radius is about 0.4 of its atom's shortest bond.", "The values with spin–orbit coupling rest on a further run, with no atom moved and the spins started along c. All the others leave it out.", "The polarisation is averaged over about 0.1 eV."], "caution": "Some of these results are doubtful; see the notes after them.", "structure": {"cell": {"a": 7.296, "b": 9.585, "c": 6.578}, "sites": [["La", "4c", 0.0475, 0.25, 0.136], ["Y", "8d", 0.1671, 0.0667, 0.6726], ["Ir", "4c", 0.3769, 0.25, 0.9421]], "relaxed_in": "r²SCAN", "starting_structure": "a calculated one from the Alexandria database"}, "values": {"magnetic_order": "ferromagnetic", "kind_of_order_is_decided_in_this_method": false, "net_moment_μB_per_formula_unit": 0.34, "magnetisation_T": 0.035, "site_moments_μB": {"La": 0.04}, "spin_polarisation_at_fermi_level_percent": 13, "with_spin_orbit": {"net_spin_moment_μB_per_formula_unit": 0.36}, "without_it_on_the_same_k_points": {"net_spin_moment_μB_per_formula_unit": 0.37}, "list_of_orders": [{"order": "parallel spins", "energy_meV_per_magnetic_atom": 0}, {"order": "no moments", "energy_meV_per_magnetic_atom": 4.2}]}, "ground_state": {"method": "r²SCAN", "program": "dft", "energy_above_hull_meV_per_atom": 13}, "notes_on_the_results": {"notes": ["By their coarse meshes of k-points, the list's energies can be several meV off.", "The magnetic order is undecided, since the lowest states are too close to rank with confidence. One of them has no moments, and the values are for another. DFT often gives a metal weak moments that the real one lacks, so this one's may not be real.", "This is the lowest state found from nine collinear starts. The list's distances and energies, per La or Y atom, are from rougher runs with fewer k-points, on the structure relaxed from parallel spins. With the two compared states relaxed and with the full k-points, the best other state lies 3.3 meV per La or Y atom higher. Most of the moment lies outside the spheres of the atoms that count as magnetic, so these energies aren't couplings between those atoms' spins."]}}